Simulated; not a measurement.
{"property": "binding energies and charge levels of a defect pair", "host": "wurtzite AlN", "formula": "AlN", "space_group": "P6_3mc", "defect": "C on a site of N next to Zr on a site of Al", "symbol": "C_N–Zr_Al", "method": "The defects' values and the gaps are calculated by DFT, and not measured. The main ones are the hybrid HSE06's, with PBE0's and r²SCAN's beside them where those were obtained. The program is the DFT code, a plane-wave PAW code, at 420 eV, with one mean-value k-point in each supercell. In every functional the cell is held at r²SCAN's lattice, and the host's sites and the distances between them are r²SCAN's. At each charge r²SCAN relaxed many starts in the small cell (sites, bonds made or broken, spins and random moves), and the best of those in the main cell. HSE06 then relaxed the best few at the charges that might be stable, with further starts where a carrier might settle on one atom. PBE0, whose gap is wider, relaxed HSE06's lowest states again. Charged cells have Kumagai and Oba's correction (Phys. Rev. B 89, 195205), by our own code, with the static permittivity. Band edges are the perfect crystal's in the same functional, a hybrid's from a coarse mesh plus r²SCAN's change to a fine one, and they aren't shifted to the measured gap. As a check of the size, r²SCAN's lowest structures were relaxed again in the large cell. There is no spin–orbit coupling, dispersion term or vibrational energy. Each run's spin is collinear and fixed. Open shells with no net spin were tried only on dangling bonds in a covalent crystal, or where some moments had turned over by themselves. Holes on separate anions were mostly tried only with parallel spins, so their net spin is undecided.", "known_error": "Against 60 measured levels of pairs, most of them in Si and none a deep one in an oxide, this method's HSE06 missed by 0.09 eV on average and by at most 0.42, so close levels or spins may be in the wrong order, and 14 of the 60 came out metastable or at or beyond a band's edge. Against 18 measured binding energies HSE06 missed by 0.21 eV on average and by at most 0.74, nearly always binding too strongly. Other functionals' values weren't checked against measurements. Levels in wide-gap oxides and nitrides are probably less sure, since they move with the share of exact exchange. The large cell moved about 95% of r²SCAN's levels and bindings by 0.09 eV or less, though it tends to move a layered host's further. Searching 61 defects again, with three times the random moves, found a lower state in HSE06 for 5 of them, by 0.2 to 0.5 eV, and at 7 of 183 stable charges.", "definitions": "The two parts are nearest neighbours of their kinds of site, and an interstitial lies beside its partner or on an atom beside it. A binding energy is the separate parts' energy less the pair's, so it's positive where they attract. At a fixed charge the parts share it in the cheapest way that their counted states allow, which may leave a hole (h⁺) or an electron (e⁻) to the crystal. At a given Fermi level each has its own stable charge, and electrons come and go at that level. A neutral defect is the lowest of its neutral state and its charged ones with their carriers given to the crystal, at the band's edge or self-trapped. Each charge has the lowest sites, shape and spin that were found for it, so a level may join states on unlike sites. Levels are thermodynamic. Stable charges, structures and unlabelled values are HSE06's. A level at or just beyond an edge is of a localised state, and may lie inside the real gap, above all where HSE06's is too narrow. Another functional's values are for the same charges, from its own valence band, and may lie outside its own gap. They're left out where no such state was obtained in it, or its lowest isn't counted. A state isn't counted if a carrier has over 30% of its weight spread on the far half of the atoms, so shallow, hydrogen-like levels are missing, and such a donor or acceptor shows as charged across the gap. Nor is one in which the host breaks down at an extreme charge, by joining its anions with more holes than the parts bring or by further atoms leaving their sites, though most that have a milder charge's shape do count, as do most pairs with v_O at +2. Such states weren't searched in full. A state's energy is its cell's less the perfect cell's, with its electrons exchanged at the valence band's top and no reservoir for its atoms. Its nearest atoms are in Å from its middle. An atom's moment is the spin in its share of the cell, which can be a neighbour's dangling bond's. A small v is a vacancy.", "notes_with_values_in_HSE06_unless_they_name_another_method": ["Some of these results are doubtful; see the notes after them."], "band_gap_eV": {"HSE06": 5.6, "PBE0": 6.32, "r2SCAN": 4.88}, "binding_energies": {"at_fixed_charge": [{"reaction": "C_N(+3) + Zr_Al(+1) → C_N–Zr_Al(+4)", "binding_eV": {"HSE06": -0.58, "PBE0": -0.59, "r2SCAN": -0.47, "r2SCAN_in_the_large_cell": -0.34}}, {"reaction": "C_N(+1) + Zr_Al(+1) + h⁺ → C_N–Zr_Al(+3)", "binding_eV": {"HSE06": -0.23}}, {"reaction": "C_N(0) + Zr_Al(+1) → C_N–Zr_Al(+1)", "binding_eV": {"HSE06": 0.41, "PBE0": 0.41, "r2SCAN": 0.43, "r2SCAN_in_the_large_cell": 0.43}}, {"reaction": "C_N(-1) + Zr_Al(+1) → C_N–Zr_Al(0)", "binding_eV": {"HSE06": 0.96, "PBE0": 0.96, "r2SCAN": 0.97, "r2SCAN_in_the_large_cell": 0.97}}, {"reaction": "C_N(-1) + Zr_Al(0) → C_N–Zr_Al(-1)", "binding_eV": {"HSE06": 0.05, "PBE0": 0.04, "r2SCAN": 0.15, "r2SCAN_in_the_large_cell": 0.14}}], "by_fermi_level_in_HSE06": [{"fermi_level": "the valence band's top", "reaction": "C_N(+5) + Zr_Al(+1) + 2 e⁻ → C_N–Zr_Al(+4)", "binding_eV": {"HSE06": -1.12}}, {"fermi_level": "mid-gap", "reaction": "C_N(-1) + Zr_Al(+1) → C_N–Zr_Al(0)", "binding_eV": {"HSE06": 0.96}}, {"fermi_level": "the conduction band's bottom", "reaction": "C_N(-1) + Zr_Al(-1) → C_N–Zr_Al(-1) + e⁻", "binding_eV": {"HSE06": -0.3}}], "between_neutral_defects_in_HSE06": {"binding_eV": {"HSE06": 3.86}, "with_their_carriers_in_the_crystal": []}, "further_apart_in_r2SCAN": {"charge": 0, "about": "Some pairings beyond nearest neighbours, on the nearest pair's kinds of site, each relaxed once at its spin, with no search. A negative energy means that it's bound more strongly.", "pairings": [{"sites_apart_Å": 3.08, "energy_above_the_nearest_pair_eV": {"r2SCAN": -0.26}}, {"sites_apart_Å": 3.64, "energy_above_the_nearest_pair_eV": {"r2SCAN": 0.35}}, {"sites_apart_Å": 3.64, "energy_above_the_nearest_pair_eV": {"r2SCAN": 0.44}}, {"sites_apart_Å": 4.37, "energy_above_the_nearest_pair_eV": {"r2SCAN": 0.55}}, {"sites_apart_Å": 4.37, "energy_above_the_nearest_pair_eV": {"r2SCAN": 0.56}}]}}, "stable_charges_in_HSE06": [4, 3, 1, 0, -1], "charge_transition_levels": [{"transition": "(+4/+3)", "above_valence_band_eV": {"HSE06": 0.01, "PBE0": 0.39, "r2SCAN": -0.57, "r2SCAN_in_the_large_cell": -0.56}, "below_conduction_band_in_HSE06_eV": 5.58}, {"transition": "(+3/+1)", "above_valence_band_eV": {"HSE06": 0.03, "PBE0": 0.41, "r2SCAN": -0.62, "r2SCAN_in_the_large_cell": -0.6}, "below_conduction_band_in_HSE06_eV": 5.56}, {"transition": "(+1/0)", "above_valence_band_eV": {"HSE06": 1.14, "PBE0": 1.51, "r2SCAN": 0.68, "r2SCAN_in_the_large_cell": 0.69}, "below_conduction_band_in_HSE06_eV": 4.46}, {"transition": "(0/-1)", "above_valence_band_eV": {"HSE06": 5.5, "PBE0": 5.89, "r2SCAN": 4.9, "r2SCAN_in_the_large_cell": 4.9}, "below_conduction_band_in_HSE06_eV": 0.1}], "levels_of_metastable_charges_between": [{"transition": "(+3/+2)", "above_valence_band_eV": {"HSE06": 0.26, "r2SCAN": -0.64}, "below_conduction_band_in_HSE06_eV": 5.34}], "levels_at_or_just_beyond_an_edge_in_HSE06": [{"transition": "(-1/-2)", "above_valence_band_eV": {"HSE06": 5.86, "r2SCAN": 5.31}, "below_conduction_band_in_HSE06_eV": -0.26}], "parts_alone": {"C_N": {"stable_charges_in_HSE06": [5, 4, 1, 0, -1], "charge_transition_levels": [{"transition": "(+5/+4)", "above_valence_band_eV": {"HSE06": 0.11, "PBE0": 0.48, "r2SCAN": -0.63, "r2SCAN_in_the_large_cell": -0.66}, "below_conduction_band_in_HSE06_eV": 5.49}, {"transition": "(+4/+1)", "above_valence_band_eV": {"HSE06": 0.26, "PBE0": 0.64, "r2SCAN": -0.43, "r2SCAN_in_the_large_cell": -0.46}, "below_conduction_band_in_HSE06_eV": 5.33}, {"transition": "(+1/0)", "above_valence_band_eV": {"HSE06": 0.71, "PBE0": 1.08, "r2SCAN": 0.24, "r2SCAN_in_the_large_cell": 0.24}, "below_conduction_band_in_HSE06_eV": 4.89}, {"transition": "(0/-1)", "above_valence_band_eV": {"HSE06": 1.69, "PBE0": 2.06, "r2SCAN": 1.22, "r2SCAN_in_the_large_cell": 1.22}, "below_conduction_band_in_HSE06_eV": 3.91}], "levels_of_metastable_charges_between": [{"transition": "(+4/+3)", "above_valence_band_eV": {"HSE06": 0.43, "PBE0": 0.81, "r2SCAN": -0.13, "r2SCAN_in_the_large_cell": -0.15}, "below_conduction_band_in_HSE06_eV": 5.16}, {"transition": "(+3/+2)", "above_valence_band_eV": {"HSE06": 0.47, "PBE0": 0.85, "r2SCAN": -0.67, "r2SCAN_in_the_large_cell": -0.75}, "below_conduction_band_in_HSE06_eV": 5.12}]}, "Zr_Al": {"stable_charges_in_HSE06": [1, 0, -1], "charge_transition_levels": [{"transition": "(+1/0)", "above_valence_band_eV": {"HSE06": 4.59, "PBE0": 4.97, "r2SCAN": 4.07, "r2SCAN_in_the_large_cell": 4.07}, "below_conduction_band_in_HSE06_eV": 1.01}, {"transition": "(0/-1)", "above_valence_band_eV": {"HSE06": 5.25, "PBE0": 5.64, "r2SCAN": 4.66, "r2SCAN_in_the_large_cell": 4.64}, "below_conduction_band_in_HSE06_eV": 0.35}]}}, "states": [{"method": "HSE06", "charge": 6, "stable_for_fermi_levels_eV": null, "net_spin_μB": 0, "structure": "One C lies between the sites, with 2 N at 1.35 to 1.39 Å, 2 Al at 2.01 to 2.26 Å and 1 Zr at 2.62 Å. One Zr lies on a 4-fold site of Al, with 4 N at 1.99 to 2.88 Å and 1 C at 2.62 Å. A 4-fold site of N is empty, 1.75 Å from the C and 1.64 Å from the Zr. Those two atoms are 2.62 Å apart. Of the host's other atoms, these have drawn together: Al–N from 3.08 to 2.13 Å, Al–Al from 3.07 to 2.57 Å, Al–Al from 3.07 to 2.58 Å and Al–N from 3.08 to 2.01 Å. Of the host's other atoms, these have drawn apart: Al–N from 1.90 to 3.10 Å.", "energy_eV": {"HSE06": -3511.813}, "of_which_Kumagai_Oba_correction_eV": 7.487}, {"method": "HSE06", "charge": 5, "stable_for_fermi_levels_eV": null, "net_spin_μB": 1, "structure": "One C lies between the sites, with 2 N at 1.42 to 1.52 Å, 2 Al at 1.97 to 2.25 Å and 1 Zr at 2.43 Å. One Zr lies 0.31 Å from a 4-fold site of Al, with 4 N at 1.99 to 2.87 Å and 1 C at 2.43 Å. A 4-fold site of N is empty, 1.64 Å from the C and 1.64 Å from the Zr. Those two atoms are 2.43 Å apart. Of the host's other atoms, these have drawn together: Al–N from 3.08 to 2.16 Å and Al–N from 3.08 to 2.05 Å. Of the host's other atoms, these have drawn apart: Al–N from 1.90 to 3.13 Å. Its largest moments, in μB, are 0.50 on C and 0.10 on N.", "energy_eV": {"HSE06": -3512.466}, "of_which_Kumagai_Oba_correction_eV": 5.317}, {"method": "HSE06", "charge": 4, "stable_for_fermi_levels_eV": [0.0, 0.01], "net_spin_μB": 0, "structure": "One C lies between the sites, with 1 N at 1.35 Å, 2 Al at 2.01 to 2.08 Å and 1 Zr at 2.33 Å. One Zr lies 0.31 Å from a 4-fold site of Al, with 4 N at 2.00 to 2.92 Å and 1 C at 2.33 Å. A 4-fold site of N is empty, 1.07 Å from the C and 1.63 Å from the Zr. Those two atoms are 2.33 Å apart. Of the host's other atoms, these have drawn together: Al–N from 3.08 to 2.22 Å and Al–N from 3.08 to 2.19 Å. Of the host's other atoms, these have drawn apart: Al–N from 1.90 to 3.19 Å.", "energy_eV": {"HSE06": -3512.57}, "of_which_Kumagai_Oba_correction_eV": 3.56, "nearest_atoms": ["C -0.88 0.00 -0.63", "Zr 1.12 0.40 0.49", "N -1.57 0.32 -1.74", "N 1.27 2.35 0.08", "Al -2.10 0.65 0.83", "N 2.90 -0.44 0.07", "Al -0.08 -0.50 -2.49", "N 1.25 0.47 2.58", "Al -0.28 -2.58 0.82", "Al -1.80 0.50 -4.91"], "next_state_found": {"method": "HSE06", "higher_by_eV": {"HSE06": 0.04}, "net_spin_μB": 2, "structure": "One C lies between the sites, with 1 N at 1.37 Å, 2 Al at 2.07 to 2.18 Å and 1 Zr at 2.30 Å. One Zr lies on a 4-fold site of Al, with 4 N at 2.00 to 2.94 Å and 1 C at 2.30 Å. A 4-fold site of N is empty, 1.04 Å from the C and 1.64 Å from the Zr. Those two atoms are 2.30 Å apart. Of the host's other atoms, these have drawn together: Al–N from 3.08 to 2.17 Å, Al–Al from 3.07 to 2.57 Å, Al–Al from 3.07 to 2.57 Å and Al–N from 3.08 to 2.03 Å. Of the host's other atoms, these have drawn apart: Al–N from 1.90 to 3.26 Å. Its largest moments, in μB, are 1.05 on C, 0.27 on N and 0.10 on Zr."}}, {"method": "HSE06", "charge": 3, "stable_for_fermi_levels_eV": [0.01, 0.03], "net_spin_μB": 1, "structure": "One C lies 0.85 Å from a 4-fold site of N, with 1 N at 1.49 Å, 2 Al at 1.98 to 2.04 Å and 1 Zr at 2.23 Å. One Zr lies on a 4-fold site of Al, with 4 N at 2.00 to 2.94 Å and 1 C at 2.23 Å. Those two atoms are 2.23 Å apart. Of the host's other atoms, these have drawn together: Al–N from 3.08 to 2.25 Å. Of the host's other atoms, these have drawn apart: Al–N from 1.90 to 3.26 Å. Its largest moments, in μB, are 0.57 on C and 0.11 on N.", "energy_eV": {"HSE06": -3512.556}, "of_which_Kumagai_Oba_correction_eV": 2.104, "nearest_atoms": ["C -0.95 -0.29 -0.50", "Zr 0.95 0.29 0.50", "N -1.75 0.16 -1.68", "Al -2.23 0.48 0.80", "N 1.11 2.23 0.05", "Al -0.27 -0.67 -2.37", "N 2.73 -0.60 0.03", "N 1.08 0.33 2.58", "Al -0.49 -2.51 0.67", "Al -1.98 0.34 -4.93"], "next_state_found": {"method": "HSE06", "higher_by_eV": {"HSE06": 0.34}, "net_spin_μB": 1, "structure": "One C lies 0.79 Å from a 4-fold site of N, with 1 N at 1.49 Å, 3 Al at 1.95 to 2.24 Å and 1 Zr at 2.37 Å. One Zr lies 0.30 Å from a 4-fold site of Al, with 4 N at 2.02 to 2.84 Å and 1 C at 2.37 Å. Those two atoms are 2.37 Å apart. Of the host's other atoms, these have drawn apart: N–Al from 1.89 to 3.14 Å. Its largest moments, in μB, are 0.49 on C and 0.14 on N."}}, {"method": "HSE06", "charge": 2, "stable_for_fermi_levels_eV": null, "net_spin_μB": 2, "structure": "One C lies 0.34 Å from a 4-fold site of N, with 3 Al at 1.98 to 2.16 Å and 1 Zr at 2.16 Å. One Zr lies on a 4-fold site of Al, with 4 N at 2.02 to 2.89 Å and 1 C at 2.16 Å. Those two atoms are 2.16 Å apart. Its largest moments, in μB, are 1.22 on C and 0.13 on Zr.", "energy_eV": {"HSE06": -3512.297}, "of_which_Kumagai_Oba_correction_eV": 1.079}, {"method": "HSE06", "charge": 1, "stable_for_fermi_levels_eV": [0.03, 1.14], "net_spin_μB": 1, "structure": "One C lies on a 4-fold site of N, with 3 Al at 1.97 Å and 1 Zr at 2.10 Å. One Zr lies on a 4-fold site of Al, with 3 N at 2.04 Å and 1 C at 2.10 Å. Those two atoms are 2.10 Å apart. Its largest moments, in μB, are 0.65 on C and 0.14 on Zr.", "energy_eV": {"HSE06": -3512.488}, "of_which_Kumagai_Oba_correction_eV": 0.344, "nearest_atoms": ["C 0.00 0.00 1.05", "Zr 0.00 0.00 -1.05", "Al 1.67 0.96 1.48", "Al -1.67 0.97 1.48", "Al 0.00 -1.93 1.48", "N -1.68 0.97 -1.66", "N 1.68 0.97 -1.66", "N 0.00 -1.95 -1.66"], "next_state_found": {"method": "HSE06", "higher_by_eV": {"HSE06": 0.08}, "net_spin_μB": 1, "structure": "One C lies on a 4-fold site of N, with 3 Al at 1.96 to 1.99 Å and 1 Zr at 2.07 Å. One Zr lies on a 4-fold site of Al, with 4 N at 2.03 to 2.91 Å and 1 C at 2.07 Å. Those two atoms are 2.07 Å apart. Its largest moments, in μB, are 0.66 on C and 0.15 on Zr."}}, {"method": "HSE06", "charge": 0, "stable_for_fermi_levels_eV": [1.14, 5.5], "net_spin_μB": 0, "structure": "One C lies on a 4-fold site of N, with 3 Al at 1.92 Å and 1 Zr at 2.04 Å. One Zr lies on a 4-fold site of Al, with 1 C at 2.04 Å and 4 N at 2.06 to 2.92 Å. Those two atoms are 2.04 Å apart.", "energy_eV": {"HSE06": -3511.351}, "of_which_Kumagai_Oba_correction_eV": 0, "nearest_atoms": ["C 0.00 0.00 1.02", "Zr 0.00 0.00 -1.02", "Al 1.59 0.92 1.58", "Al -1.59 0.92 1.58", "Al 0.00 -1.84 1.58", "N -1.71 0.99 -1.58", "N 1.71 0.99 -1.58", "N 0.00 -1.98 -1.58"], "next_state_found": {"method": "HSE06", "higher_by_eV": {"HSE06": 0.11}, "net_spin_μB": 0, "structure": "One Zr lies on a 4-fold site of Al, with 1 C at 2.01 Å and 3 N at 2.06 to 2.08 Å. One C lies on a 4-fold site of N, with 3 Al at 1.91 to 1.93 Å and 1 Zr at 2.01 Å. Those two atoms are 2.01 Å apart."}}, {"method": "HSE06", "charge": -1, "stable_for_fermi_levels_eV": [5.5, 5.6], "net_spin_μB": 1, "structure": "One C lies on a 4-fold site of N, with 3 Al at 1.89 to 1.91 Å and 1 Zr at 2.15 Å. One Zr lies on a 4-fold site of Al, with 4 N at 2.09 to 2.78 Å and 1 C at 2.15 Å. Those two atoms are 2.15 Å apart. Its largest moments, in μB, are 0.48 on Zr.", "energy_eV": {"HSE06": -3505.852}, "of_which_Kumagai_Oba_correction_eV": 0.065, "nearest_atoms": ["C 0.02 0.01 1.07", "Zr -0.02 -0.01 -1.07", "Al -1.54 0.93 1.65", "Al 0.03 -1.79 1.65", "Al 1.59 0.92 1.64", "N -1.73 1.10 -1.48", "N 0.08 -2.06 -1.48", "N 1.78 1.03 -1.51"], "next_state_found": {"method": "HSE06", "higher_by_eV": {"HSE06": 0.06}, "net_spin_μB": 1, "structure": "One Zr lies on a 4-fold site of Al, with 1 C at 2.02 Å and 4 N at 2.12 to 2.86 Å. One C lies on a 4-fold site of N, with 3 Al at 1.88 to 1.91 Å and 1 Zr at 2.02 Å. Those two atoms are 2.02 Å apart. Its largest moments, in μB, are 0.55 on Zr."}}, {"method": "HSE06", "charge": -2, "stable_for_fermi_levels_eV": null, "net_spin_μB": 2, "structure": "One C lies on a 4-fold site of N, with 3 Al at 1.89 Å and 1 Zr at 2.25 Å. One Zr lies 0.37 Å from a 4-fold site of Al, with 4 N at 2.14 to 2.69 Å and 1 C at 2.25 Å. Those two atoms are 2.25 Å apart. Its largest moments, in μB, are 0.89 on Zr.", "energy_eV": {"HSE06": -3499.989}, "of_which_Kumagai_Oba_correction_eV": 0.515}], "search": {"charges_tried": [-2, -1, 0, 1, 2, 3, 4, 5, 6], "r2SCAN_relaxations_in_the_small_cell": 459, "r2SCAN_relaxations_in_the_main_cell": 70, "HSE06_relaxations": 36}, "host_crystal": {"lattice": "relaxed in r²SCAN", "primitive_cell_Å": ["3.1066 0.0000 0.0000", "-1.5533 2.6904 0.0000", "0.0000 0.0000 4.9785"], "atoms_Å": ["Al 0.0000 1.7936 0.0010", "Al 1.5533 0.8968 2.4902", "N 0.0000 1.7936 1.9008", "N 1.5533 0.8968 4.3900"], "static_permittivity_in_r2SCAN_xx_yy_zz": [7.7, 7.7, 9.1], "supercells": {"small": {"atoms": 72, "nearest_image_Å": 9.6}, "main": {"atoms": 160, "nearest_image_Å": 12.4, "matrix": [[-4, 0, 0], [1, -2, 2], [2, 5, 0]], "k_point": [0.188, 0.145, 0.25]}, "large": {"atoms": 320, "nearest_image_Å": 15.9}}}, "notes_on_the_results": {"notes_with_values_in_HSE06_unless_they_name_another_method": ["C_N–Zr_Al(+4) has another spin within 0.1 eV, so its spin is undecided.", "C_N–Zr_Al(+4) has a charge correction of 3.6 eV, so its energy is less sure.", "C_N–Zr_Al(+4) fits a point charge poorly, so its correction may be off by 0.2 eV, by a rough estimate.", "C_N(+5) has a charge correction of 4.5 eV, so its energy is less sure.", "C_N(+5) fits a point charge poorly, so its correction may be off by 0.3 eV, by a rough estimate.", "C_N(+4) has a charge correction of 2.9 eV, so its energy is less sure.", "C_N(+4) fits a point charge poorly, so its correction may be off by 0.2 eV, by a rough estimate."]}, "run_times": ["search of many r²SCAN relaxations, four at a time, in the small cell, 13 runs (72 atoms): 432 to 1,137 s each on 16 vCPUs (AMD EPYC).", "r²SCAN relaxation, in the main cell, 77 runs: 26 to 221 s each on 8 vCPUs (AMD EPYC, Intel Xeon).", "HSE06 band edges, in the primitive cell (4 atoms): 8 s on 32 vCPUs (AMD EPYC).", "r²SCAN band edges, in the primitive cell, 2 runs (4 atoms): 6 to 10 s each on 32 vCPUs (AMD EPYC).", "HSE06 relaxation, in the main cell, 37 runs: 5 to 12 s each on one H100.", "r²SCAN relaxation, in the large cell: 29 s on 32 vCPUs (AMD EPYC).", "r²SCAN relaxation, in the large cell, 6 runs: 5 to 9 s each on one H100.", "PBE0 relaxation, in the main cell, 7 runs: 4 to 10 s each on one H100.", "PBE0 band edges, in the primitive cell (4 atoms): 9 s on 32 vCPUs (AMD EPYC)."]}